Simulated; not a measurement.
{"formula": "Cu3Mg(OH)6Cl2", "space_group": "P-3m1", "property": "relaxed structure and ground state", "method": {"name": "r²SCAN+D4", "program": "dft", "in_general": "The crystal is relaxed with density functional theory in a plane-wave PAW code, using r²SCAN+D4, with spin. That is r²SCAN, a meta-GGA functional, with the D4 correction for dispersion forces. DFT starts from a learned potential's guess (PET-MAD or PET-OMat) where that lies near the starting structure, and from the starting structure too where the guess goes far. A few collinear magnetic orders are tried wherever a moment survives, and the relaxation keeps the starting symmetry unless such an order lowers it. All this is at 0 K, for perfectly ordered crystals, without zero-point energy, spin–orbit coupling or a Hubbard U. D4 adds an attraction between pairs of atoms, whose strength goes by their elements, their numbers of neighbours and their estimated charges, and a term for triples. For many elements the pairs' strength can change abruptly with the number of neighbours, which put steps of up to 40 meV per atom in the energies of their measured crystals as we scaled the cells. Such steps turned up with Be, Na, Mg, K, Ca, Cr, Mn, Fe, Co, Ni, Rb, Sr, Tc, Ru, Pd, In, Sn, Cs, Ba, Eu, Re, Os, Tl and Pb, though seldom with some of them. Smaller ones, of up to about 7 meV per atom, also turned up with some of the other elements, most often Mo and W."}, "notes": ["The dispersion term of r²SCAN+D4 can change abruptly with an atom's number of neighbours. As we scaled measured crystals' cells, this put steps of up to 29 meV per atom in the energies of some with Mg. We didn't check this crystal or its elements' references for such a step. One could make its cell and energy wrong."], "caution": "Some of these results are doubtful; see the notes after them.", "structure": {"cell": {"a": 6.205, "c": 5.721}, "sites": [["Cu", "3e", 0.5, 0, 0], ["Mg", "1a", 0, 0, 0], ["O", "6i", 0.1754, 0.8246, 0.1581], ["H", "6i", 0.2001, 0.7999, 0.3218], ["Cl", "2d", "1/3", "2/3", 0.6278]], "relaxed_in": "r²SCAN+D4", "starting_structure": "a measured one from the Crystallography Open Database", "before_relaxation": {"space_group": "P-3m1", "cell": {"a": 6.273, "c": 5.747}, "sites": [["Cu", "3e", 0.5, 0, 0], ["Mg", "1a", 0, 0, 0], ["O", "6i", 0.1759, 0.8241, 0.1558], ["H", "6i", 0.203, 0.797, 0.283], ["Cl", "2d", "1/3", "2/3", 0.6364]]}}, "values": {"volume_Å3_per_atom": 10.6, "density_g_per_cm3": 3.38, "formation_energy_eV_per_atom": -1.221, "band_gap_eV": 1.31, "least_direct_gap_eV": 1.53, "magnetic_order": "ferromagnetic", "net_spin_moment_μB_per_formula_unit": 3.0, "largest_atomic_spin_moment_μB": 0.7}, "measured": ["Measured at 293 K: a = 6.273 Å and c = 5.747 Å (Malcherek and Schlüter, Acta Crystallographica B, 2007; COD 2102738). The relaxed volume is 2.6% smaller. In the measured cell, the relaxed fractional coordinates put every atom but H within 0.05 Å of its measured place, and every H within 0.23 Å. A measured place of H is often rough, above all where it was found with X-rays, which hardly see H and put it too near the atom that it is bonded to."], "notes_on_the_results": {"notes": ["Relaxed Cu₃Mg(OH)₆Cl₂: space group P-3m1, 18 atoms in the primitive cell, 10.60 Å³ per atom, 3.38 g/cm³", "Neighbours: Cu has 4 O at 1.97 Å and 2 Cl at 2.78 Å [CuO₄Cl₂ octahedron, uneven bonds, angles 83 to 97°]. Mg has 6 O at 2.09 Å [MgO₆ octahedron, angles 77 to 103°]. O has 1 H at 0.97 Å, 2 Cu at 1.97 Å and 1 Mg at 2.09 Å. H has 1 O at 0.97 Å, and faces 1 Cl at 2.26 Å (O–H···Cl 157°). Cl has 3 H at 2.26 Å on other atoms and 3 Cu at 2.78 Å. The shortest Cu–Cu distance is 3.10 Å and Cu–Mg 3.10 Å.", "The strongest bonds, judged by their lengths, form layers, and the shortest contact between those is H–Cl at 2.26 Å. Between atoms other than H it is O–Cl at 3.18 Å.", "DFT ends in this structure both from the starting structure and from a learned potential's guess.", "Formation energy: −1.221 eV per atom, from fcc Cu (space group Fm-3m), hcp Mg (space group P6_3/mmc), O₂ molecules, H₂ molecules and Cl₂ molecules.", "Magnetism: undecided, since the lowest states are too close to rank with confidence. One has opposed spins and no net moment, and the results here are for another, which is ferromagnetic, with a net moment of 3.00 μB per formula unit (μ₀M = 0.183 T). The moments within atomic spheres, whose radii are about 0.4 of each atom's shortest bond and so grow with it, are Cu 0.70, O 0.07 μB.", "This is the lowest state found from eight collinear starts. On the structure relaxed from parallel spins, rougher runs with fewer k-points give the states these energies in meV per Cu, by the share of Cu–Cu pairs that are opposed: parallel, 0; none at 3.10 Å, none at 5.37 Å and all at 5.72 Å, +0.1; 1/3 at 3.10 Å, 2/3 at 5.37 Å and none at 5.72 Å, +1.8; 2/3 at 3.10 Å, 1/3 at 5.37 Å and all at 5.72 Å, +4.7. With the full k-points, and relaxed only where that promised a gain, the best other state lies 0.1 meV per Cu higher. In the rougher runs, an opposed order at +1.8 meV per Cu has a gap in r²SCAN+D4 that is 0.24 eV wider than parallel spins'. The list leaves out further states, from +4.7 up.", "Band gap (r²SCAN+D4): 1.31 eV, from the top of the valence bands at Γ in the majority spin to the bottom of the conduction bands at M in the other. The least direct gap within one spin is 1.53 eV, at M."]}, "run_times": {"this_calculation": ["r²SCAN+D4 single point, 6 runs: from 9 s (18 atoms, 48 k-points, light settings) to 22 s (36 atoms, 24 k-points, spin-polarised, light settings) on 4 vCPUs (AMD EPYC), summing to 92 s.", "r²SCAN+D4 single point, 4 runs (36 atoms, 24 k-points, spin-polarised, light settings): 7 to 10 s each on 16 vCPUs (AMD EPYC), summing to 32 s.", "r²SCAN+D4 relaxation, 5 runs (spin-polarised): from 6 s (18 atoms, 243 k-points, 2 steps) to 29 s (18 atoms, 288 k-points, 2 steps) on 16 vCPUs, summing to 78 s.", "r²SCAN+D4 single point with band energies, 2 runs (18 atoms, 288 k-points, spin-polarised): 6 s (bands at 9 k-points) and 20 s (bands at 58 k-points) on 16 vCPUs.", "Together these used 42 vCPU-minutes."]}}